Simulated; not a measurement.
{"formula": "Ca2CuAu2", "space_group": "Immm", "property": "Mössbauer parameters", "of": {"nucleus": "197Au"}, "method": {"name": "r²SCAN", "program": "dft", "known_error": "Those of linear gold(I) were 11 to 38% too small, and those of square-planar gold(III) up to 1.9 mm/s off, most of all where the measured one is near zero."}, "notes": ["Spin–orbit coupling is left out, which can move the gradients at and beside Au. In our tests it moved some heavy elements' by next to nothing, and Bi's in Bi₂Se₃ by over half.", "The line was fitted to shifts from −1.47 to +2.45 mm/s, so one outside that range may be further off."], "values": {"sites": {"Au": {"isomer_shift_mm_per_s": null, "quadrupole_splitting_mm_per_s": 3.19, "Vzz_1e21_V_per_m2": 29.9, "asymmetry": 0.2, "Vzz_axis": "along c"}}}, "structure": {"cell": {"a": 4.17, "b": 6.135, "c": 8.668}, "sites": [["Ca", "4i", 0, 0, 0.2971], ["Cu", "2b", 0, 0.5, 0.5], ["Au", "4g", 0, 0.2626, 0]], "relaxed_in": "r²SCAN", "starting_structure": "a calculated one from the Alexandria database"}, "ground_state": {"method": "r²SCAN", "program": "dft", "energy_above_hull_meV_per_atom": 82, "magnetic_order": "none"}, "notes_on_the_results": {"notes": ["The parameters are for atoms at rest. Velocities are for the γ ray of 77.3 keV. The splitting has the sign of eQVzz, for the ground level's tabulated quadrupole moment Q of +547 mb (Stone, IAEA, INDC(NDS)-0833, 2021).", "At Au the isomer shift comes out as +5.79 mm/s.", "By Löwdin's projections in the DFT code, Au's d orbitals hold 9.70 electrons, and dxy + dx²−y² − (dxz + dyz)/2 − dz² is +0.01, with z along the axis of Vzz. These counts move charge from anions to cations, so they compare only between sites with like neighbours, and to about 0.03 electron. A positive imbalance makes Vzz more positive, but uneven p orbitals, which aren't counted, often outweigh it.", "The isomer shift is against a source in Pt, from the density at the nucleus by a straight line that is fitted to the measured shifts of 12 sites. It misses those by nearly a fifth of their range, so the shift isn't given as a value."]}, "run_times": {"this_property": ["r²SCAN single point with electric field gradients (5 atoms, 3,600 k-points): 2.2 min on 4 vCPUs (Intel Xeon).", "r²SCAN single point with electric field gradients on a coarser k-mesh as a check (5 atoms, 1,728 k-points): 17 s on 4 vCPUs (Intel Xeon).", "r²SCAN single point (5 atoms, 768 k-points): 21 s on 4 vCPUs (AMD EPYC).", "Together these used 11 vCPU-minutes."]}}